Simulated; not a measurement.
{"formula": "CaPt2Ga", "space_group": "R-3m", "property": "relaxed structure and formation energy", "method": {"name": "r²SCAN", "program": "our DFT code", "known_error": "On alloys and other crystals with few anions or none in our tests, it missed measured formation enthalpies by 0.05 eV per atom and volumes by 1.5% on average. Its competing phases and elements may have used any of our builds. Put on one zero, their energies agreed within 0.13 meV per atom in nine of ten, but about one magnetic run in fifty ended in another state."}, "notes": ["A learned potential took the relaxation's first steps, and DFT finished it. No distortion of lower symmetry was looked for, except any that an order of spins or orbitals brings, so the crystal may be unstable against one.", "The values with spin–orbit coupling rest on a further run, with no atom moved. All the others leave it out. In our tests on six compounds, our DFT code and VASP differed by 0.01 eV per atom on average in the coupling's effect on the formation energy.", "The hull is built from a list of measured and predicted phases of these elements, in the same method. Most of those were relaxed by a learned potential and then loosely by DFT, which in a few left the potential's cell as it was.", "In our tests the cohesive energies of 22 transition metals missed by 0.4 eV per atom on average, and a compound carries its elements' errors in proportion.", "The states at the Fermi level are averaged over about 0.1 eV.", "A label such as Ca1 counts that element's sites, in the structure's order.", "The formation energy is relative to fcc Ca, fcc Pt and α-Ga.", "Our list of phases has no other structure of this formula, so none was compared."], "structure": {"cell": {"a": 5.578, "c": 24.171}, "sites": [["Ca", "3a", 0, 0, 0], ["Ca", "6c", 0, 0, 0.1397], ["Pt", "18h", 0.1655, 0.8345, 0.2515], ["Ga", "3b", 0, 0, 0.5], ["Ga", "6c", 0, 0, 0.3334]], "relaxed_in": "r²SCAN", "before_relaxation": {"source": "a guess, made by putting other elements into another crystal's structure, and relaxing or resizing it with learned potentials", "space_group": "R-3m", "cell": {"a": 5.596, "c": 24.125}, "sites": [["Ca", "3a", 0, 0, 0], ["Ca", "6c", 0, 0, 0.1401], ["Pt", "18h", 0.165, 0.835, 0.2511], ["Ga", "3b", 0, 0, 0.5], ["Ga", "6c", 0, 0, 0.334]]}}, "values": {"formation_energy_eV_per_atom": -1.009, "energy_above_hull_meV_per_atom": 0, "cohesive_energy_eV_per_atom": 5.08, "band_gap_eV": 0.0, "states_at_fermi_level_per_eV_per_atom": 0.38, "unenhanced_sommerfeld_coefficient_mJ_per_K2_per_mol_of_atoms": 0.89, "density_g_per_cm3": 11.47, "volume_Å3_per_atom": 18.09, "magnetic_order": "none", "formation_energy_with_spin_orbit_eV_per_atom": -0.982, "band_gap_with_spin_orbit_eV": 0.0, "states_at_fermi_level_with_spin_orbit_per_eV_per_atom": 0.41, "dimensions_of_bonding": 3, "is_polar": false, "nearest_neighbours_Å": {"Pt–Ga": 2.54, "Ca–Pt": 3.12, "Ca–Ga": 3.22}, "neighbours": {"Ca1": "6 Ga at 3.22 Å, 2 Ca at 3.38 Å and 12 Pt at 3.42 Å", "Ca2": "9 Pt (6 at 3.12 and 3 at 3.14 Å), 3 Ga at 3.29 Å and 4 Ca (1 at 3.38 and 3 at 3.47 Å)", "Pt": "3 Ga (1 at 2.54, 1 at 2.56 and 1 at 2.61 Å), 4 Pt (2 at 2.77 and 2 at 2.81 Å) and 5 Ca (2 at 3.12, 1 at 3.14 and 2 at 3.42 Å) [icosahedron]", "Ga1": "6 Pt at 2.61 Å and 6 Ca at 3.29 Å [icosahedron]", "Ga2": "6 Pt (3 at 2.54 and 3 at 2.56 Å), 3 Ca at 3.22 Å and 3 Ga at 3.22 Å"}, "lowest_mixture_of_other_formulas": [{"formula": "Ca2Pt3Ga", "space_group": "R-3m", "share_of_atoms": 0.5, "formation_energy_eV_per_atom": -1.05, "structure_is_from": "Alexandria"}, {"formula": "CaPt3Ga2", "space_group": "P6/mmm", "share_of_atoms": 0.5, "formation_energy_eV_per_atom": -0.938, "structure_is_from": "OQMD"}], "energy_above_that_mixture_meV_per_atom": -15}, "notes_on_the_results": {"notes": ["The relaxed crystal is itself among the listed phases, one built by analogy with a form of CaPdPt₂.", "No lower state came from starting with parallel spins."]}, "run_times": {"relaxation_and_ground_state": ["The learned potential PET-MAD, first guess at the structure, which DFT may not use (12 atoms): 14 s on 4 vCPUs (Intel Xeon).", "Our DFT code, r²SCAN single point, 5 runs (12 atoms): from 13 s (49 k-points, spin-polarised) to 24 s (450 k-points) on 4 vCPUs (AMD EPYC), summing to 89 s.", "Our DFT code, r²SCAN relaxation, 2 runs (12 atoms, 4 steps): 9 s (196 k-points) and 13 s (450 k-points) on 16 vCPUs (AMD EPYC).", "Our DFT code, r²SCAN single point with band energies (12 atoms, 196 k-points, bands at 150 k-points): 16 s on 16 vCPUs (AMD EPYC).", "Our DFT code, r²SCAN single point with density of states (12 atoms, 108 k-points, 864-point k-mesh for the density of states): 14 s on 16 vCPUs (AMD EPYC).", "Our DFT code, r²SCAN+SOC single point with density of states (12 atoms, 108 k-points, 864-point k-mesh for the density of states): 34 s on 16 vCPUs (AMD EPYC).", "Together these used 30 vCPU-minutes."]}}